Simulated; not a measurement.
{"subject": "Diffusion of one Mo adatom on Ti(0001) under 1.5% of biaxial compression", "series": ["Adatoms on Ti(0001) under 1.5% of biaxial compression, in which the adatom changes", "Mo adatoms on Ti(0001), under strain, in which the biaxial strain changes"], "substrate": "The cell has Ti₆₄ and one adatom, in 11.43 × 11.43 Å at 60°, and is 22.2 Å high. It was cut from the hcp crystal (a = 2.901 Å in PBEsol, and r²SCAN+rVV10's c/a of 1.580), with close-packed rows along x, and its lowest 32 atoms are held. In PBEsol the slab's moments of over 0.3 μB are all parallel. The clean slab was relaxed in each semilocal method, also from one random shake, which found nothing lower by over 0.02 eV. No other reconstruction was tried, whatever the real face does.", "method": {"PBEsol": "Plane-wave PAW in the DFT code, with a cutoff of 420 eV (the middle of a smooth one), 3 × 3 k-points centred on Γ, Gaussian smearing of 0.15 eV extrapolated to zero, and a dipole correction. Spin is collinear, with a free moment. Each site and saddle is converged to 0.03 eV/Å on DFT's own forces, and each saddle's DFT curvature along its path is negative or nearly zero, unless a doubt says otherwise. Forces had an SCF tolerance of 1e-6 eV an atom, which is looser than the default. Each energy had the default, and the program's search for lower electronic states. In a magnetic slab that search keeps the order of the slab's moments.", "r²SCAN+rVV10": "Converged in the same way at its own lattice constant (+0.9%), with a cutoff of 450 eV. PBEsol's points didn't give its barriers, so it had a search of its own, from those paths.", "RPBE": "Converged in the same way at its own lattice constant (+2.3%), with a cutoff of 420 eV. Its points began at PBEsol's, and it had no search of its own for other sites or paths.", "search": "The learned potential PET-MAD-S v1.6.0, corrected to this case's 11 PBEsol points, proposed the structures. From 6 unlike places it found 1 site and traced 1 path between sites, and 2 exchanges with one surface atom, of which DFT followed the lowest if it came within about 0.6 eV of the hops. Every energy here is DFT's, but which sites a saddle joins, and the stability of each point in other directions, rest on that corrected potential. An exchange that DFT didn't follow can still end far below the adatom's lowest site.", "left_out": "The energies have no zero-point or thermal part, and no spin–orbit coupling. The cell is neutral, and the surface has no defects but those named."}, "known_errors": ["No measurement on a strained, capped, alloyed or partly covered metal was compared. Against 87 measured barriers on flat faces, mostly of metals, r²SCAN+rVV10's median error is 26% (0.08 eV), more often too high than too low, which misses our mark of 20%. Between cases that share an adatom or a substrate and differ by over 0.1 eV, it has the right order in 169 of 186 pairs, with a mean error of 47% of the mean difference. The measurements have errors too, and those of different laboratories sometimes differ severalfold. On the 67 that all three have, the median errors are 25% in r²SCAN+rVV10, 26% in PBEsol and 19% in RPBE.", "Against 26 measured adsorption energies of metal atoms, nearly all on metals, r²SCAN+rVV10's median error is 26% (0.53 eV; always guessing the measured median gives 15%), and it binds too strongly in 21. That misses our mark of 10%.", "A harder search from other starts, begun on another potential, was made for 24 random cases of this sort. It changed none of 31 barriers by over 0.03 eV, and 2 more had a value in only one of the searches. Rearranged structures are only met by chance, and it met one over 0.1 eV below the usual search's lowest in 1 of those cases. In one its lowest site was 1.6 eV (20%) higher.", "In 15 random cases on flat metals, two more layers with a finer k-mesh and more vacuum changed barriers by a mean of 0.01 eV (2% of their mean size) and at most 0.03 eV, and adsorption energies by a mean of 0.04 eV (1% or less of their mean size) and at most 0.14 eV. In 1 case the larger cell gave no barrier. In one more the two cells' lowest sites were unlike structures, 2.8 eV apart.", "In 11 random cases on flat metals, a wider cell changed barriers by a mean of 0.01 eV (3% of their mean size) and at most 0.07 eV, and adsorption energies by a mean of 0.04 eV (1% of their mean size) and at most 0.11 eV. In one more the two cells' lowest sites were unlike structures, 1.1 eV apart."], "meanings": "An adsorption energy is from the clean slab and the free atom, and is negative where the atom binds. A barrier for hopping is the highest saddle on the lowest route that was found from the adatom's lowest site to a copy of it, less that site's energy. A structure counts as rearranged, and not as a site, if an atom of the slab has left its place, or if the adatom lies over 2 Å below where it would touch the slab from above (by covalent radii).", "doubts": ["Some of these results are doubtful; see the notes after them."], "energies_eV": {"barrier for hopping, in the easiest direction": {"PBEsol": 0.231, "r²SCAN+rVV10": 0.033, "RPBE": 0.134}, "adsorption energy": {"PBEsol": -5.677, "r²SCAN+rVV10": -4.146, "RPBE": -4.229}}, "agreement_between_methods": ["The barrier for hopping spans 0.198 eV among these 3 methods, or 149% of their mean size.", "The adsorption energy spans 1.531 eV among these 3 methods, or 33% of their mean size.", "They agree on the sign of each energy that more than one of them gives."], "rates_per_second": {"about": "At 25, 100, 250 and 400 °C, for crossing one copy of that saddle from the site that its barrier counts from, by transition-state theory with no tunnelling or recrossing. Every method takes PBEsol's prefactors, which treat the adatom alone, on a held slab, as a quantum harmonic oscillator. The prefactors haven't been checked against measurements, and an error of 0.1 eV in a barrier changes a rate 49-fold at 25 °C and 5.6-fold at 400 °C.", "hopping, in the easiest direction": {"prefactor": "1.7e12, 1.7e12, 1.7e12, 1.7e12 (from vibrations of 2.2, 2.2 and 5.8 THz at the site, and 2.6 and 6.1 THz across the saddle)", "note": "The barrier is under 3 kT from 25 °C in r²SCAN+rVV10, and from 250 °C in RPBE. The motion is then no longer by separate hops, and the rate is only a scale.", "PBEsol": "2.1e8, 1.3e9, 1.0e10, 3.2e10", "r²SCAN+rVV10": "4.8e11, 6.2e11, 8.3e11, 9.8e11", "RPBE": "9.4e9, 2.7e10, 8.8e10, 1.7e11", "fastest_over_slowest": "2.2e3, 4.7e2, 81, 30"}}, "routes_in_PBEsol": {"barrier for hopping, in the easiest direction": "Routes of this height span the whole plane. On the corrected potential one of them has 1 move, of 2.9 Å, and advances by (2.9, 0.0) Å."}, "sites_and_saddles_in_PBEsol": {"lowest site": {"place": "an fcc hollow (above no atom of the second layer)", "nearest_neighbours_A": "3 Ti at 2.37", "height_over_the_clean_slab's_outermost_atom_A": 1.52, "most_displaced_atom_of_the_slab": "Ti, by 0.23 Å", "adatom's_Hirshfeld_moment_muB_along_the_top_layer's": -0.02, "change_in_the_work_function_eV": -0.19, "atoms_around_the_adatom_A": "Mo 0.00 0.00 0.00; Ti 0.00 -1.66 -1.69; Ti 1.43 0.83 -1.70; Ti -1.44 0.83 -1.69; Ti 2.71 -1.57 -1.35; Ti 0.00 3.13 -1.35; Ti -2.72 -1.57 -1.36; Ti 1.46 -0.85 -3.82; Ti 0.00 1.69 -3.82; Ti -1.47 -0.84 -3.82"}, "saddle of the hop": {"energy_over_the_lowest_site_eV": 0.231, "place": "0.7 Å from the site atop an atom", "nearest_neighbours_A": "1 Ti at 2.20, 2 Ti at 2.62", "height_over_the_clean_slab's_outermost_atom_A": 1.56, "most_displaced_atom_of_the_slab": "Ti, by 0.50 Å", "adatom's_Hirshfeld_moment_muB_along_the_top_layer's": 0.0, "change_in_the_work_function_eV": -0.17, "adatom's_rough_share_of_the_motion_along_the_path": 0.72, "atoms_around_the_adatom_A": "Mo 0.00 0.00 0.00; Ti -0.01 0.79 -2.05; Ti 1.31 -1.71 -1.49; Ti -1.32 -1.71 -1.49; Ti 2.67 0.70 -1.33; Ti -2.68 0.70 -1.33; Ti 1.45 3.16 -1.47; Ti -1.47 3.16 -1.47; Ti -0.01 -1.11 -3.92"}}, "in_the_other_searches": {"r²SCAN+rVV10": {"lowest site": {"place": "0.8 Å from the site atop an atom", "nearest_neighbours_A": "1 Ti at 2.25", "size_of_the_adatom's_moment_muB": 1.69}, "saddle of the easiest hop": {"place": "0.5 Å from the site atop an atom", "nearest_neighbours_A": "1 Ti at 2.21", "size_of_the_adatom's_moment_muB": 1.81}}}, "clean_surface": {"work_function_eV": {"PBEsol": 4.54, "r²SCAN+rVV10": 4.06, "RPBE": 4.06}, "top_layer's_d_band_centre_from_the_Fermi_level_eV": {"PBEsol": {"Ti": 1.08}}, "largest_Hirshfeld_moment_of_an_atom_muB": {"PBEsol": 0.66, "r²SCAN+rVV10": 1.59, "RPBE": 1.11}}, "free_atom": {"moment_muB": {"PBEsol": 6.0, "r²SCAN+rVV10": 6.0, "RPBE": 6.0}}, "notes_on_the_results": {"doubts": ["The separate search in r²SCAN+rVV10 gave a lower barrier for hopping in the easiest direction. Its saddle isn't quite PBEsol's, so the difference may be a missed path's, and not the functional's.", "For the lowest site, saddle of the hop and clean slab, the program warned in PBEsol that it couldn't confirm the electronic state as the lowest.", "The methods give the adatom unlike spins at its lowest site, with 0.0 μB in PBEsol, 1.7 μB in r²SCAN+rVV10 and 0.1 μB in RPBE."]}, "run_times": ["r²SCAN+rVV10 relaxation of a bulk metal in the DFT code (2 atoms): 12 s on 8 vCPUs (AMD EPYC).", "r²SCAN+rVV10 relaxation of a clean slab (64 atoms): 1,261 s on 16 vCPUs (AMD EPYC).", "PBEsol relaxation of a bulk metal in the DFT code (2 atoms): 9 s on 8 vCPUs (AMD EPYC).", "PBEsol relaxation of a clean slab, 2 runs (64 atoms): 81 to 819 s each on 16 vCPUs (AMD EPYC, Intel Xeon).", "search for sites and paths on the learned potential PET-MAD-S v1.6.0 (65 atoms): 280 s on 8 vCPUs (AMD EPYC).", "PBEsol single points that steer the search in the DFT code, 3 runs (65 atoms): 262 to 1,065 s each on 16 vCPUs (AMD EPYC, AMD EPYC 9755).", "search for sites and paths on the learned potential PET-MAD-S v1.6.0, corrected to the DFT points so far, 5 runs (65 atoms): 98 to 578 s each on 8 vCPUs (AMD EPYC, Intel Xeon).", "PBEsol points that settle a minimum, and its search for lower states, in the DFT code (65 atoms): 1,234 s on 16 vCPUs (Intel Xeon).", "PBEsol points that settle a saddle, and its search for lower states, in the DFT code (65 atoms): 1,044 s on 16 vCPUs (AMD EPYC).", "PBEsol single point of a clean slab, with the search for lower states, in the DFT code (64 atoms): 470 s on 16 vCPUs (AMD EPYC).", "PBEsol states of a free atom in the DFT code (1 atoms): 10 s on 8 vCPUs (AMD EPYC).", "PBEsol single points for the adatom's vibrations in the DFT code, 2 runs (65 atoms): 336 to 864 s each on 16 vCPUs (AMD EPYC, Intel Xeon 6975P-C).", "r²SCAN+rVV10 single point of a clean slab, with the search for lower states, in the DFT code (64 atoms): 1,100 s on 16 vCPUs (AMD EPYC 9755).", "r²SCAN+rVV10 states of a free atom in the DFT code (1 atoms): 25 s on 8 vCPUs (AMD EPYC).", "r²SCAN+rVV10 points that settle a minimum, and its search for lower states, in the DFT code, 2 runs (65 atoms): 1,108 to 3,069 s each on 16 vCPUs (Intel Xeon).", "r²SCAN+rVV10 points that settle a saddle, and its search for lower states, in the DFT code, 2 runs (65 atoms): 1,357 to 1,747 s each on 16 vCPUs (AMD EPYC 9755, Intel Xeon).", "r²SCAN+rVV10 single points that steer the search in the DFT code (65 atoms): 584 s on 16 vCPUs (Intel Xeon).", "RPBE relaxation of a bulk metal in the DFT code (2 atoms): 9 s on 8 vCPUs (AMD EPYC).", "RPBE relaxation of a clean slab, 2 runs (64 atoms): 89 to 348 s each on 16 vCPUs (AMD EPYC, Intel Xeon).", "RPBE single point of a clean slab, with the search for lower states, in the DFT code (64 atoms): 494 s on 16 vCPUs (Intel Xeon).", "RPBE states of a free atom in the DFT code (1 atoms): 9 s on 8 vCPUs (AMD EPYC).", "RPBE points that settle a minimum, and its search for lower states, in the DFT code (65 atoms): 1,053 s on 16 vCPUs (Intel Xeon 6975P-C).", "RPBE points that settle a saddle, and its search for lower states, in the DFT code (65 atoms): 823 s on 16 vCPUs (Intel Xeon)."]}